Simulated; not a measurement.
{"formula": "Ba5Au4Zn", "space_group": "P4/mmm", "property": "plasma frequency and Fermi velocity", "method": {"name": "r²SCAN", "program": "The DFT code and BoltzTraP2 26.3.1", "known_error": "In our tests on 28 metals, its plasma frequencies missed the measured ones by 13% in the median and were mostly too high, most of all in the magnets Fe and FeSn, at 1.7 and 2.6 times the measured."}, "notes": ["BoltzTraP2 interpolated the bands from 1143 irreducible k-points. The sums over the Fermi surface are at 300 K, without spin–orbit coupling. The plasma frequency is Drude's, unscreened. All electrons are taken to have one mean free path λ, which isn't calculated. Correlations that make electrons heavier are left out."], "values": {"plasma_frequency_eV": 4.04, "rms_fermi_velocity_1e5_m_per_s": 4.9, "resistivity_times_mean_free_path_1e-16_ohm_m2": 16.1, "lowest_plasma_frequency_eV": 4.02, "highest_plasma_frequency_eV": 4.09, "resistivity_times_mean_free_path_along_best_axis_1e-16_ohm_m2": 15.1, "resistivity_times_mean_free_path_along_worst_axis_1e-16_ohm_m2": 18.6}, "structure": {"cell": {"a": 4.002, "c": 20.051}, "sites": [["Ba", "1a", 0, 0, 0], ["Ba", "2g", 0, 0, 0.1986], ["Ba", "2g", 0, 0, 0.3962], ["Au", "2h", 0.5, 0.5, 0.0993], ["Au", "2h", 0.5, 0.5, 0.2978], ["Zn", "1d", 0.5, 0.5, 0.5]], "relaxed_in": "r²SCAN", "starting_structure": "a calculated one from the Alexandria database"}, "ground_state": {"method": "r²SCAN", "program": "dft", "energy_above_hull_meV_per_atom": 36, "magnetic_order": "none"}, "notes_on_the_results": {"notes": ["The plasma frequency is 4.02 eV in the ab plane and 4.09 along c, with a root mean square of 4.04. On their own k-mesh, these sums have 0.84 states per eV and atom at the Fermi level.", "The resistivity times λ is 15.1 × 10⁻¹⁶ Ω m² in the ab plane and 18.6 along c, with a harmonic mean of 16.1."]}, "run_times": {"this_property": ["r²SCAN single point with band energies (10 atoms, 144 k-points, bands at 40 k-points): 25 s on 4 vCPUs (AMD EPYC).", "r²SCAN single point with band energies, 8 runs (10 atoms, 144 k-points): from 11 s (bands at 84 k-points) to 44 s (bands at 320 k-points) on 16 vCPUs (AMD EPYC), summing to 3.4 min.", "BoltzTraP2, band interpolation and Boltzmann transport, 5 runs (10 atoms, 10 bands): from 5 s (40 irreducible k-points) to 12 s (1,143 irreducible k-points) on 4 vCPUs (AMD EPYC), summing to 34 s.", "Together these used 59 vCPU-minutes."]}}